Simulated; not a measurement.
{"formula": "ScVFe2", "space_group": "P4/mmm", "property": "magnetic ground state among collinear orders", "method": {"name": "r²SCAN", "program": "dft", "known_error": "On metals of V to Ni other than oxides and halides in our tests, it told rightly whether a magnet has a net moment or is an antiferromagnet in 82 of 96, made strong magnets' net moments 14% too large on average, and gave moments to 13 of 22 that have no magnetic order. Its competing phases and elements may have used any of our builds. Put on one zero, their energies agreed within 0.13 meV per atom in nine of ten, but about one magnetic run in fifty ended in another state."}, "notes": ["The moments are spins alone, and a site's is that within a sphere whose radius is about 0.4 of its atom's shortest bond.", "Moments that are too large can reverse the polarisation's sign, as they do in iron.", "r²SCAN puts the magnetic metals Cr, Fe and Co too low in energy beside many of their compounds, so one that has been made can seem unstable, most of all where that element is among its competing phases.", "In our tests r²SCAN made most magnetic metals' net moments too large, a few by over half. A weak moment can be several times too large, and even a large one may not be real."], "caution": "Some of these results are doubtful; see the notes after them.", "values": {"magnetic_order": "ferrimagnetic", "kind_of_order_is_decided_in_this_method": true, "net_moment_μB_per_formula_unit": 1.85, "magnetisation_T": 0.37, "site_moments_μB": {"Sc": -0.49, "V": -1.62, "Fe": 2.44}, "spin_polarisation_at_fermi_level_percent": -29, "list_of_orders": [{"order": "the ground state's order (spins opposed in all of the Fe–V pairs at 2.54 Å, none of the Fe–Fe pairs at 2.75 Å, none at 3.02 Å and none at 3.63 Å)", "energy_meV_per_magnetic_atom": 0}, {"order": "spins opposed in all of the Fe–V pairs at 2.54 Å, none of the Fe–Fe pairs at 2.75 Å, none at 3.02 Å and all at 3.63 Å", "energy_meV_per_magnetic_atom": 50}, {"order": "spins opposed in none of the Fe–Fe pairs at 2.75 Å, half at 3.02 Å and none at 3.63 Å (no moment on V)", "energy_meV_per_magnetic_atom": 109}]}, "structure": {"cell": {"a": 3.019, "c": 6.39}, "sites": [["Sc", "1a", 0, 0, 0], ["V", "1b", 0, 0, 0.5], ["Fe", "2h", 0.5, 0.5, 0.2846]], "relaxed_in": "r²SCAN", "starting_structure": "a calculated one from the Alexandria database"}, "ground_state": {"method": "r²SCAN", "program": "dft", "energy_above_hull_meV_per_atom": 126}, "notes_on_the_results": {"notes": ["By their coarse meshes of k-points, the list's energies can be several meV off.", "The polarisation is averaged over about 0.1 eV, and is negative since it favours the minority spin.", "Spins are opposed in all of the Fe–V pairs at 2.54 Å and in none of the Fe–Fe pairs at 2.75 Å.", "This is the lowest state found from 16 collinear starts. The list's distances and energies, per V or Fe atom, are from rougher runs with fewer k-points, on the structure relaxed from parallel spins. Some spins of a parallel start turned over by themselves, so there is no relaxed parallel state to compare with. The list leaves out further states, from +145 up."]}}